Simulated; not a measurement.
{"formula": "Cu2AuAsS4", "space_group": "I-42m", "property": "electric field gradients and quadrupole couplings", "method": {"name": "r²SCAN", "program": "dft", "known_error": "These runs use's own PAW data, which differ from the ground state's."}, "notes": ["The gradients are for atoms at rest. Vzz is the tensor's principal value of largest size. A coupling is the size of eQVzz/h, for the isotope's tabulated quadrupole moment Q (Stone, IAEA, INDC(NDS)-0833, 2021).", "Spin–orbit coupling is left out, which can move the gradients at and beside Au. In our tests it moved some heavy elements' by next to nothing, and Bi's in Bi₂Se₃ by over half.", "The remaining notes are on the crystal's structure and ground state.", "r²SCAN puts Cu's and Ag's filled d levels too high, so such a compound's gap is typically 0.6 to 1.1 eV too narrow, and can close."], "caution": "Some of these results are doubtful; see the notes after them.", "structure": {"cell": {"a": 5.463, "c": 10.349}, "sites": [["Cu", "4d", 0, 0.5, 0.25], ["Au", "2a", 0, 0, 0], ["As", "2b", 0, 0, 0.5], ["S", "8i", 0.2312, 0.2312, 0.3675]], "relaxed_in": "r²SCAN", "starting_structure": "a calculated one from the Alexandria database"}, "values": {"sites": {"Cu": {"Vzz_1e21_V_per_m2": -1.33, "asymmetry": 0.0, "isotope": "63Cu", "quadrupole_coupling_size_MHz": 7.07, "highest_NQR_line_MHz": 3.53}, "Au": {"Vzz_1e21_V_per_m2": 12.5, "asymmetry": 0.0, "Vzz_axis": "along c", "isotope": "197Au", "quadrupole_coupling_size_MHz": 165, "highest_NQR_line_MHz": 82.4}, "As": {"Vzz_1e21_V_per_m2": 0.02}, "S": {"Vzz_1e21_V_per_m2": 18.0, "asymmetry": 0.14, "isotope": "33S", "quadrupole_coupling_size_MHz": 30.2, "highest_NQR_line_MHz": 15.1}}}, "ground_state": {"method": "r²SCAN", "program": "dft", "energy_above_hull_meV_per_atom": 103, "magnetic_order": "none"}, "notes_on_the_results": {"notes": ["By Löwdin's projections in the DFT code, Au's d orbitals hold 9.76 electrons, and dxy + dx²−y² − (dxz + dyz)/2 − dz² is +0.03, with z along the axis of Vzz. These counts move charge from anions to cations, so they compare only between sites with like neighbours, and to about 0.03 electron. A positive imbalance makes Vzz more positive, but uneven p orbitals, which aren't counted, often outweigh it.", "The gradient at Au is less sure than the known error says. Those of linear gold(I) were 11 to 38% too small, and those of square-planar gold(III) up to 1.9 mm/s off, most of all where the measured one is near zero.", "At Cu, As and S, a coarser mesh of k-points may change the gradient by up to a quarter, or by 0.04 × 10²¹ V/m² where it is small.", "At As the asymmetry comes out as 0.00, and 75As's coupling and highest NQR line as 0.152 and 0.076 MHz. Only Vzz is given as a value, and it shows only that the gradient is near zero, since in a metal so small a one may be mostly the k-mesh's noise."]}, "run_times": {"this_property": ["r²SCAN single point with electric field gradients (8 atoms, 15×15×15 k-mesh): 81 s on 4 vCPUs (Intel Xeon).", "r²SCAN single point with electric field gradients on a coarser k-mesh as a check (8 atoms, 1,152 k-points): 97 s on 4 vCPUs (Intel Xeon).", "r²SCAN single point (8 atoms, 600 k-points): 17 s on 4 vCPUs (AMD EPYC).", "Together these used 13 vCPU-minutes."]}}